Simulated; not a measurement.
{"formula": "YCoC2", "space_group": "Amm2", "property": "surface energy and work function", "of": {"face": "(1 1 1)", "terminations": ["C, with C at 0.78 Å and Y at 0.88 Å beneath it as cut", "Co, with Y at 0.29 Å beneath it as cut"]}, "method": {"name": "r²SCAN on a slab", "program": "dft", "known_error": "In our r²SCAN tests, work functions were 0.2 eV too low on average and up to 0.7 (37 faces of 16 crystals), and five elements' mean surface energies within 21% of measurement; compounds' are untested."}, "notes": ["Those differ slightly, which adds to the error of any difference between the runs, and can by itself fail a check.", "The slab has no spin, so any moment that Co would take up at the face is left out.", "The surface stress is rough: in our test on one face of a metal, it went from 0.8 to 1.9 N/m with the mesh and the thickness.", "The cut breaks 21.2 Y–C (2.63 to 2.65 Å), 15.9 Y–Co (2.91 to 2.95 Å) and 5.3 Co–C (1.92 Å) bonds per nm², for the two new faces together.", "The slab's two sides differ, so its energy and stress are their means, and any pair of numbers is in the order of the terminations.", "The slab is bare and stoichiometric. A learned potential (PET-OMat) chose its cut and starting positions, from which r²SCAN relaxed it, with its middle held. A reconstruction may have been missed, and no other thickness was tried.", "The remaining notes are on the crystal's structure and ground state.", "The crystal lies 5 meV per atom above another structure of this formula, one built by analogy with a form of SmCoC₂, in space group Cc.", "r²SCAN puts the magnetic metals Cr, Fe and Co too low in energy beside many of their compounds, so one that has been made can seem unstable, most of all where that element is among its competing phases."], "values": {"mean_surface_energy_J_per_m2": 1.65, "work_function_eV": [3.75, 3.22], "mean_tensile_surface_stress_averaged_over_directions_N_per_m": 0.3, "outer_atoms_move_out_from_slab_middle_A": [{"C": -0.34}, {"Co": -0.18}]}, "structure": {"cell": {"a": 3.582, "b": 4.473, "c": 5.958}, "sites": [["Y", "2a", 0, 0, 0], ["Co", "2b", 0.5, 0, 0.3847], ["C", "4e", 0.5, 0.1538, 0.6932]], "relaxed_in": "r²SCAN", "starting_structure": "a calculated one from the Materials Project", "slab": {"atoms": 24, "thickness_A": 15.2, "surface_cell": {"a": 3.72, "b": 5.17, "gamma": 78.4}}}, "ground_state": {"method": "r²SCAN", "program": "dft", "energy_above_hull_meV_per_atom": 5, "magnetic_order": "none"}, "run_times": {"this_property": ["The learned potential PET-OMat, first guess at the structure, which DFT may not use (4 atoms): 11 s on 4 vCPUs (AMD EPYC).", "The learned potential PET-OMat, screening and relaxations of candidate slabs, 3 runs (at most 112 atoms): from 49 s (1 face) to 3.2 min (12 faces) on 16 vCPUs, summing to 4.9 min.", "r²SCAN relaxation in a fixed cell, 4 runs (cell with vacuum): from 33 s (16 atoms, 110 k-points, 6 steps) to 95 s (32 atoms, 60 k-points, 6 steps) on 16 vCPUs (AMD EPYC), summing to 4.6 min.", "r²SCAN single point (32 atoms, 130 k-points, cell with vacuum): 1.9 min on 16 vCPUs (AMD EPYC).", "r²SCAN single point, 5 runs: from 18 s (8 atoms, 2,470 k-points) to 77 s (24 atoms, 165 k-points, cell with vacuum) on 16 vCPUs (AMD EPYC), summing to 3.8 min.", "r²SCAN single point, 2 runs (4 atoms): 37 s (4,560 k-points) and 57 s (4,290 k-points) on 4 vCPUs (AMD EPYC).", "Together these used 4.2 vCPU-hours.", "These runs were for 4 cuts of its faces together."]}}